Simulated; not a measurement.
{"formula": "Sc3Hf4Zr", "space_group": "Pmm2", "property": "Bader charges", "method": {"name": "r²SCAN, with Bader's analysis of the density", "program": "our DFT code", "known_error": "In our tests on over 100 crystals, our DFT code's and VASP's mean charges of an element differed by 0.01 e in the median, and by about 0.3 e at most, in perchlorates, where our DFT code's match a calculation with all the electrons."}, "notes": ["Sites are numbered by element in the order of the structure's list, and are given only where an element's atoms differ by 0.05 e or more.", "A Bader charge is not an oxidation state: in a salt it's usually smaller, and in an alloy it also counts how the atoms share the space.", "Our own script averages the atoms' charges, and gives any maximum of the density on a bond between two like atoms of a non-metal or metalloid to those atoms.", "Electrons between the atoms, as in an electride, count as an atom's unless the density has a maximum there.", "The values leave out spin–orbit coupling."], "values": {"mean_charges_e": {"Sc": 1.0, "Hf": -0.58, "Zr": -0.67}, "charges_of_unlike_sites_e": {"Sc1": 0.98, "Sc2": 0.99, "Sc3": 1.04, "Hf1": -0.05, "Hf2": -0.48, "Hf3": -1.15, "Hf4": -0.66}, "mean_basin_volumes_Å3": {"Sc": 14.4, "Hf": 28.2, "Zr": 26.5}}, "structure": {"cell": {"a": 3.155, "b": 4.91, "c": 11.766}, "sites": [["Sc", "1a", 0, 0, 0], ["Sc", "1b", 0, 0.5, 0.1259], ["Sc", "1c", 0.5, 0, 0.5011], ["Hf", "1a", 0, 0, 0.7447], ["Hf", "1b", 0, 0.5, 0.3809], ["Hf", "1c", 0.5, 0, 0.2445], ["Hf", "1d", 0.5, 0.5, 0.8767], ["Zr", "1d", 0.5, 0.5, 0.6267]], "relaxed_in": "r²SCAN", "starting_structure": "a calculated one from the Alexandria database"}, "ground_state": {"method": "r²SCAN", "program": "our DFT code", "energy_above_hull_meV_per_atom": 55, "magnetic_order": "none"}, "run_times": {"this_property": ["Our DFT code, r²SCAN single point with Bader charges (8 atoms, 462 k-points): 63 s on 4 vCPUs (AMD EPYC)."]}}